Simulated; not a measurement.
{"formula": "KCu2TeCl8", "space_group": "P-1", "property": "magnetic ground state among collinear orders", "method": {"name": "r²SCAN+U+rVV10 (U = 3 eV on Cu)", "program": "dft", "known_error": "It can choose the wrong order, or give one to a crystal that really has none, and on three antiferromagnets of divalent Cu in our tests, r²SCAN with a U made the strongest coupling 1.3 to 1.9 times the measured one. Its competing phases and elements may have used any of our builds. Put on one zero, their energies agreed within 0.13 meV per atom in nine of ten, but about one magnetic run in fifty ended in another state."}, "notes": ["The moments are spins alone, and a site's is that within a sphere whose radius is about 0.4 of its atom's shortest bond.", "A label such as Cl4 counts that element's sites, in the structure's order.", "The values with spin–orbit coupling rest on a further run, with no atom moved and the spins started along c. All the others leave it out.", "In our tests on five chlorides and bromides, the gap in r²SCAN with a U was up to 1.5 eV too narrow."], "caution": "Some of these results are doubtful; see the notes after them.", "values": {"magnetic_order": "antiferromagnetic", "kind_of_order_is_decided_in_this_method": true, "net_moment_μB_per_formula_unit": 0.0, "site_moments_μB": {"Cu": [0.32, -0.32], "Cl4": [0.1, -0.1]}, "with_spin_orbit": {"sizes_of_spin_moments_μB": {"Cu": 0.31}}, "without_it_on_the_same_k_points": {"sizes_of_spin_moments_μB": {"Cu": 0.32}}, "list_of_orders": [{"order": "the ground state's order (spins opposed in none of the Cu–Cu pairs at 3.01 Å, none at 5.51 Å, none at 6.10 Å and all at 6.52 Å)", "energy_meV_per_magnetic_atom": -2.6}, {"order": "spins opposed in none of the Cu–Cu pairs at 3.01 Å, all at 5.51 Å, all at 6.10 Å and all at 6.52 Å", "energy_meV_per_magnetic_atom": -2.5}, {"order": "spins opposed in none of the Cu–Cu pairs at 3.01 Å, all at 5.51 Å, none at 6.10 Å and all at 6.52 Å", "energy_meV_per_magnetic_atom": -1.8}, {"order": "spins opposed in none of the Cu–Cu pairs at 3.01 Å, none at 5.51 Å, all at 6.10 Å and all at 6.52 Å", "energy_meV_per_magnetic_atom": -1.8}, {"order": "parallel spins", "energy_meV_per_magnetic_atom": 0}, {"order": "spins opposed in all of the Cu–Cu pairs at 3.01 Å, none at 5.51 Å, all at 6.10 Å and 2/3 at 6.52 Å", "energy_meV_per_magnetic_atom": 65}]}, "structure": {"cell": {"a": 6.122, "b": 6.523, "c": 8.479, "alpha": 71.06, "beta": 80.27, "gamma": 82.25}, "sites": [["K", "1a", 0, 0, 0], ["Cu", "2i", 0.476, 0.5246, 0.821], ["Te", "1g", 0, 0.5, 0.5], ["Cl", "2i", 0.0905, 0.5079, 0.7868], ["Cl", "2i", 0.1519, 0.8607, 0.3492], ["Cl", "2i", 0.3818, 0.2969, 0.4443], ["Cl", "2i", 0.4925, 0.771, 0.9582]], "relaxed_in": "r²SCAN+U+rVV10 (U = 3 eV on Cu)", "starting_structure": "a calculated one from the Alexandria database"}, "ground_state": {"method": "r²SCAN+U+rVV10", "program": "dft", "energy_above_hull_meV_per_atom": 50}, "notes_on_the_results": {"notes": ["By their coarse meshes of k-points, the list's energies can be several meV off.", "Spins are parallel out to 6.12 Å, and opposed in all of the Cu–Cu pairs at 6.52 Å and in all at 6.80 Å. The spins form alternating (010) layers, 6.1 Å apart.", "This is the lowest state found from 23 collinear starts. The list's distances and energies, per Cu, are from rougher runs with fewer k-points, on the structure relaxed from parallel spins. With the full k-points, and relaxed only where that promised a gain, this state lies 2.7 meV per Cu below parallel spins. Relaxing this order promised next to no gain, so its structure is the one to which the parallel start relaxed. The list leaves out further states, from +0.2 up. In the list, the state at +65 is a metal.", "The electrons with a U may settle in several states, and this is the lowest that a search found in this cell."]}}